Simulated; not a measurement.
{"formula": "Mn3Sb2O4Br4", "space_group": "Cmce", "property": "relaxed structure and formation energy", "method": {"name": "r²SCAN+U+rVV10 (U = 1.7 eV on Mn)", "program": "dft", "known_error": "On oxides and halides with a U in our tests, it missed measured formation enthalpies by 0.03 eV per atom and volumes by 2% on average. Its competing phases and elements may have used any of our builds. Put on one zero, their energies agreed within 0.13 meV per atom in nine of ten, but about one magnetic run in fifty ended in another state."}, "notes": ["A learned potential took the relaxation's first steps, and DFT finished it. No distortion of lower symmetry was looked for, except any that an order of spins or orbitals brings, so the crystal may be unstable against one.", "The values with spin–orbit coupling rest on a further run, with no atom moved and the spins started along c. All the others leave it out.", "The hull is built from a list of measured and predicted phases of these elements, in the same method. Most of those were relaxed by a learned potential and then loosely by DFT, which in a few left the potential's cell as it was.", "The energies of the metals with a U, and of O₂, F₂ and Cl₂, each have a shift that is fitted to measured formation enthalpies.", "A label such as Mn1 counts that element's sites, in the structure's order.", "Our list of phases has no other structure of this formula, so none was compared.", "In our tests on oxides, the gap in r²SCAN with a U missed measured ones by 0.5 eV on average, and was about as often too wide as too narrow.", "r²SCAN+U+rVV10 can choose the wrong magnetic order, or give one to a crystal that really has none."], "values": {"formation_energy_eV_per_atom": -1.467, "energy_above_hull_meV_per_atom": 23, "band_gap_eV": 2.11, "gap_is_direct": false, "least_direct_gap_eV": 2.12, "density_g_per_cm3": 4.46, "volume_Å3_per_atom": 22.69, "magnetic_order": "antiferromagnetic", "kind_of_order_is_decided_in_this_method": true, "net_moment_μB_per_formula_unit": 0.0, "formation_energy_with_spin_orbit_eV_per_atom": -1.46, "band_gap_with_spin_orbit_eV": 2.09, "dimensions_of_bonding": 2, "is_polar": false, "nearest_neighbours_Å": {"Sb–O": 1.94, "Mn–O": 1.99, "Mn–Br": 2.71}, "neighbours": {"Mn1": "2 O at 1.99 Å (180° apart) and 4 Br (2 at 2.73 and 2 at 2.86 Å) [MnO₂Br₄ octahedron, angles 83 to 97°]", "Mn2": "2 O at 2.02 Å (156° apart) and 4 Br (2 at 2.71 and 2 at 3.13 Å)", "Sb": "3 O (1 at 1.94 and 2 at 2.03 Å), 1 Sb at 3.20 Å and 2 Br at 3.45 Å [1 more Br at 3.61 Å]", "O1": "1 Mn at 1.99 Å and 2 Sb at 2.03 Å", "O2": "1 Sb at 1.94 Å and 2 Mn at 2.02 Å", "Br1": "3 Mn (2 at 2.71 and 1 at 2.86 Å)", "Br2": "3 Mn (1 at 2.73 and 2 at 3.13 Å) and 2 Sb at 3.45 Å"}, "shortest_distances_of_other_pairs_Å": {"Mn–Mn": 3.23, "Mn–Sb": 3.54}, "lowest_mixture_of_other_formulas": [{"formula": "Mn7Sb10O18Br8", "space_group": "P-1", "share_of_atoms": 0.661, "formation_energy_eV_per_atom": -1.541}, {"formula": "MnBr2", "space_group": "P-3m1", "share_of_atoms": 0.277, "formation_energy_eV_per_atom": -1.259, "structure_is_from": "the Materials Project"}, {"formula": "MnO", "space_group": "Fm-3m", "share_of_atoms": 0.061, "formation_energy_eV_per_atom": -1.976, "structure_is_from": "the Materials Project"}], "energy_above_that_mixture_meV_per_atom": 23}, "structure": {"cell": {"a": 6.467, "b": 12.47, "c": 14.632}, "sites": [["Mn", "4a", 0, 0, 0], ["Mn", "8e", 0.25, 0.0121, 0.25], ["Sb", "8f", 0, 0.1124, 0.4473], ["O", "8d", 0.308, 0, 0], ["O", "8f", 0, 0.0457, 0.3275], ["Br", "8f", 0, 0.1279, 0.838], ["Br", "8f", 0, 0.1656, 0.1217]], "relaxed_in": "r²SCAN+U+rVV10 (U = 1.7 eV on Mn)", "before_relaxation": {"source": "a guess, made by putting other elements into another crystal's structure, and relaxing or resizing it with learned potentials", "space_group": "Cmce", "cell": {"a": 6.458, "b": 13.08, "c": 14.766}, "sites": [["Mn", "4a", 0, 0, 0], ["Mn", "8e", 0.25, 0.0059, 0.25], ["Sb", "8f", 0, 0.1042, 0.4436], ["O", "8d", 0.3069, 0, 0], ["O", "8f", 0, 0.0354, 0.3265], ["Br", "8f", 0, 0.1241, 0.8417], ["Br", "8f", 0, 0.1564, 0.1244]]}}, "notes_on_the_results": {"notes": ["Through its 2 O and 4 Br, Mn1 shares edges with 4 Mn and 4 Sb. Through its 2 O and 4 Br, Mn2 shares faces with 2 Mn, edges with 2 Mn and 2 Sb, and corners with 2 Sb. Through its 3 O and 2 Br, Sb shares edges with 4 Mn and 1 Sb, and corners with 2 Mn and 2 Sb (Sb–Br–Sb 139°).", "The strongest bonds, judged by their lengths, form layers, and the shortest contact between those is Sb–Br at 3.61 Å.", "The formation energy is relative to Mn's fitted energy, rhombohedral Sb, O₂'s fitted energy and solid Br₂.", "Occupations of the d shells' natural orbitals, out of 1 for each spin, with U = 1.7 eV on Mn: Mn1, majority 1.00 × 4, 0.97 and minority 0.12, 0.07, 0.04, 0.03, 0.02; Mn2, majority 1.00 × 4, 0.97 and minority 0.11, 0.07, 0.05, 0.03, 0.02.", "The band gap is indirect, from the zone-boundary point k = (0.5, 0.5, 0) to a point near k = (0.56, 0, 0). At their nearest, the two edges' k-points lie 0.26 Å⁻¹ apart. The least direct gap lies at a point near k = (0.53, 0, 0). Here k is in the reciprocal axes of the conventional cell."]}, "run_times": {"relaxation_and_ground_state": ["The learned potential PET-OMat, first guess at the structure, which DFT may not use (26 atoms): 16 s on 4 vCPUs (Intel Xeon).", "r²SCAN+U+rVV10 single point, 16 runs (spin-polarised): from 9 s to 37 s (both of those: 26 atoms, 12 k-points, light settings) on 16 vCPUs, summing to 4.5 min.", "r²SCAN+U+rVV10 single point, 2 runs (26 atoms, 12 k-points, spin-polarised, light settings): 31 to 33 s each on 4 vCPUs (Intel Xeon).", "r²SCAN+U+rVV10 relaxation, 3 runs (26 atoms, spin-polarised): from 44 s (16 k-points, 8 steps) to 2.4 min (80 k-points, 5 steps) on 16 vCPUs (Intel Xeon), summing to 4.0 min.", "r²SCAN+U+rVV10 single point with band energies, 4 runs (26 atoms, spin-polarised): from 42 s (12 k-points, bands at 18 k-points) to 2.8 min (80 k-points, bands at 87 k-points) on 16 vCPUs (Intel Xeon), summing to 7.6 min.", "r²SCAN+U+rVV10+SOC single point with band energies (26 atoms, 12 k-points, bands at 18 k-points): 64 s on 16 vCPUs (Intel Xeon).", "Together these used 4.6 vCPU-hours."]}}